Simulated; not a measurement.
{"formula": "CsRbAg2HfSe4", "space_group": "P2", "property": "relaxed structure and formation energy", "method": {"name": "r²SCAN+rVV10", "program": "dft"}, "notes": ["A learned potential took the relaxation's first steps, and DFT finished it. No distortion of lower symmetry was looked for, except any that an order of spins or orbitals brings, so the crystal may be unstable against one.", "The values with spin–orbit coupling rest on a further run, with no atom moved. All the others leave it out.", "The hull is built from a list of measured and predicted phases of these elements, in the same method. Most of those were relaxed by a learned potential and then loosely by DFT, which in a few left the potential's cell as it was.", "In our tests the cohesive energies of 22 transition metals missed by 0.4 eV per atom on average, and a compound carries its elements' errors in proportion.", "A label such as Ag1 counts that element's sites, in the structure's order.", "Our list of phases has no other structure of this formula, so none was compared.", "r²SCAN+rVV10 puts Cu's and Ag's filled d levels too high, so such a compound's gap is typically 0.6 to 1.1 eV too narrow, and can close."], "values": {"formation_energy_eV_per_atom": -1.13, "energy_above_hull_meV_per_atom": 2, "cohesive_energy_eV_per_atom": 3.96, "band_gap_eV": 2.19, "gap_is_direct": false, "least_direct_gap_eV": 2.55, "density_g_per_cm3": 5.66, "volume_Å3_per_atom": 30.27, "magnetic_order": "none", "formation_energy_with_spin_orbit_eV_per_atom": -1.129, "band_gap_with_spin_orbit_eV": 2.18, "least_direct_gap_with_spin_orbit_eV": 2.54, "dimensions_of_bonding": 3, "is_polar": true, "nearest_neighbours_Å": {"Hf–Se": 2.53, "Ag–Se": 2.67, "Rb–Se": 3.55, "Cs–Se": 3.68}, "neighbours": {"Cs": "8 Se at 3.68 to 3.75 Å [CsSe₈ cube]", "Rb": "8 Se at 3.55 to 3.88 Å [RbSe₈ cube]", "Ag1 and Ag2": "4 Se at 2.67 to 2.68 Å and 2 Hf at 3.10 to 3.12 Å [AgSe₄ tetrahedron, angles 102 to 116°]", "Hf": "4 Se at 2.53 Å and 4 Ag (1 at 3.10, 1 at 3.11 and 2 at 3.12 Å) [HfSe₄ tetrahedron]", "Se1 and Se2": "1 Hf at 2.53 Å, 2 Ag at 2.67 to 2.68 Å, 2 Rb at 3.55 to 3.88 Å and 2 Cs at 3.68 to 3.75 Å"}, "lowest_mixture_of_other_formulas": [{"formula": "Cs2Ag2HfSe4", "space_group": "C222", "share_of_atoms": 0.5, "formation_energy_eV_per_atom": -1.153, "structure_is_from": "OQMD"}, {"formula": "Rb2Ag2HfSe4", "space_group": "C222", "share_of_atoms": 0.5, "formation_energy_eV_per_atom": -1.111, "structure_is_from": "OQMD"}], "energy_above_that_mixture_meV_per_atom": 2}, "structure": {"cell": {"a": 6.241, "b": 6.219, "c": 7.614, "beta": 112.81}, "sites": [["Cs", "1a", 0, 0, 0], ["Rb", "1c", 0.5, 0.4647, 0], ["Ag", "1b", 0, 0.7299, 0.5], ["Ag", "1d", 0.5, 0.2285, 0.5], ["Hf", "1d", 0.5, 0.7276, 0.5], ["Se", "2e", 0.1671, 0.4979, 0.286], ["Se", "2e", 0.3717, 0.9576, 0.715]], "relaxed_in": "r²SCAN+rVV10", "before_relaxation": {"source": "a calculated one from the Open Quantum Materials Database", "space_group": "P2", "cell": {"a": 6.328, "b": 6.306, "c": 7.758, "beta": 112.85}, "sites": [["Cs", "1a", 0, 0, 0], ["Rb", "1c", 0.5, 0.4748, 0], ["Ag", "1b", 0, 0.7349, 0.5], ["Ag", "1d", 0.5, 0.2337, 0.5], ["Hf", "1d", 0.5, 0.7317, 0.5], ["Se", "2e", 0.1692, 0.5044, 0.2878], ["Se", "2e", 0.3742, 0.9607, 0.7132]]}}, "notes_on_the_results": {"notes": ["Through its 4 Se, each Ag shares edges with 2 Hf, and corners with 4 Ag (Ag–Se–Ag 111°). Through its 4 Se, Hf shares edges with 4 Ag. That count leaves out Cs and Rb.", "The formation energy is relative to bcc Cs, bcc Rb, fcc Ag, hcp Hf and trigonal Se.", "No moments survive from a start with parallel spins.", "The band gap is indirect, from the zone-boundary point k = (0.5, 0.5, −0.5) to Γ. The least direct gap lies at Γ. Here k is in the reciprocal axes of the conventional cell."], "on_the_method": {"known_error": "On compounds with a large volume per atom in our tests, it missed measured formation enthalpies by 0.06 eV per atom and volumes by 1.7% on average. Its competing phases and elements may have used any of our builds. Put on one zero, their energies agreed within 0.13 meV per atom in nine of ten, but about one magnetic run in fifty ended in another state."}}, "run_times": {"relaxation_and_ground_state": ["The learned potential PET-MAD, first guess at the structure, which DFT may not use (9 atoms): 11 s on 4 vCPUs (Intel Xeon).", "r²SCAN+rVV10 single point, 3 runs (9 atoms): from 11 s (24 k-points) to 40 s (150 k-points) on 4 vCPUs (Intel Xeon), summing to 78 s.", "r²SCAN+rVV10 relaxation (9 atoms, 36 k-points, 5 steps): 8 s on 16 vCPUs (Intel Xeon).", "r²SCAN+rVV10 single point with band energies (9 atoms, 36 k-points, bands at 103 k-points): 15 s on 16 vCPUs (Intel Xeon).", "r²SCAN+rVV10 single point with band energies (9 atoms, 36 k-points, bands at 35 k-points): 32 s on 4 vCPUs (Intel Xeon).", "r²SCAN+rVV10+SOC single point with band energies (9 atoms, 24 k-points, bands at 12 k-points): 16 s on 16 vCPUs (Intel Xeon).", "Together these used 18 vCPU-minutes."]}}